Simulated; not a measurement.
{"material": "amorphous Zr₈₃Hf₉Ti₈ oxide", "family": "amorphous high-κ oxides", "design": {"base": "Zr", "second": "Ti", "second_percent": 8, "third": "Hf", "third_percent": 9, "fourth": null, "fourth_percent": 0, "nitrogen": 0}, "nominal_atomic_percent": {"Hf": 3.0, "O": 66.67, "Ti": 2.67, "Zr": 27.67}, "method": "One cell of this glass, which learned potentials quenched from the melt and DFT then relaxed. One cell's values scatter about the glass's. Springs kept the hot anions from pairing. So fast a quench leaves more disorder than a real glass has, and the composition may really crystallise or unmix. VASP then calculated the cells in r²SCAN+rVV10 at one k-point, without spin. A cell counts as relaxed if no force is over 0.15 eV/Å. A learned potential proposes how the ions follow a strain or a field, and directions in which it slides are pinned. That can leave one cell's modulus a fifth too high. The moduli are Voigt's averages, an upper bound. Neighbours are counted within 1.32 times the cation's usual distance to its three nearest anions, and their means are over the cations. The mean bond length averages each kind of bond's median. The formation energy is from the elements' crystals and molecules, whose runs had their own cutoff and k-meshes, with no correction. The electrons' responses are plain r²SCAN's. The spectrum is of independent electrons on a finer mesh, with the empty bands raised by HSE06's shift. Tauc's line is fitted where α is 30,000 to 200,000 per cm, and no gap is given where it ends well below the cells' lowest transitions. The index is at 633 nm, from ε∞ in a finite field, with that spectrum's dispersion.", "check_against_measurements": {"summary": "Against measurements on dense films and bulk glasses of oxides and oxynitrides, this method's mean error, and its root-mean-square error in a change, were: density 1% low and 5% (45 cases); Young's modulus 18% low and 21% (29 cases); index 1% high and 3% (34 cases); dielectric constant κ 3% low and 37% (76 cases); Tauc gap 13% low and 23% (31 cases, and 1 with no value). Over amorphous materials of all sorts, they were 1% high and 2% for 50 bond lengths, and 1% high and 13% for 53 coordination numbers. No formation energy or thermal conductivity was compared.", "properties": {"density": {"bar": "met", "least_change_taken_as_resolved": "12%"}, "Young's modulus": {"bar": "missed, with an error in a change of 21% (23% among films), against a bar of 11% and 64% for predicting no change", "least_change_taken_as_resolved": "26%"}, "refractive index": {"bar": "missed, with an error in a change of 4.1% among films, against a bar of 3.5% and 19% for predicting no change", "least_change_taken_as_resolved": "7%"}, "dielectric constant κ": {"bar": "missed, with an error in a change of 37% (45% among films), against a bar of 15% and 90% for predicting no change", "least_change_taken_as_resolved": "57%"}, "Tauc gap": {"bar": "missed, with an error in a change of 23%, against a bar of 9% and 39% for predicting no change", "least_change_taken_as_resolved": "26%"}, "mean bond length": {"bar": "missed, with an error in a change of 2.7% among films, against a bar of 2% and 22% for predicting no change", "least_change_taken_as_resolved": "4%"}, "mean coordination number": {"bar": "missed, with an error in a change of 13% (15% among films), against a bar of 10% and 69% for predicting no change", "least_change_taken_as_resolved": "17%"}}}, "known_limit": "In the comparison with measurements, five of nine films with much La or Zr had a calculated κ of 1.6 to 1.8 times the measured one, though two of LaLuO₃ had a third too little. So a rise in κ that comes from adding either may not be real.", "atoms_in_the_cell": {"Hf": 3, "O": 66, "Ti": 2, "Zr": 28}, "density_g_per_cm3": 5.615, "youngs_modulus_gpa": 108.992, "mean_coordination": 6.303, "mean_bond_length_angstrom": 2.104, "formation_energy_ev_per_atom": -3.635, "static_dielectric_constant": 21.277, "refractive_index": 2.163, "tauc_gap_ev": 5.159, "bulk_modulus_gpa": 99.147, "shear_modulus_gpa": 41.386, "electronic_dielectric_constant": 4.519, "hse06_gap_between_levels_at_gamma_ev": 4.995, "failures": [], "structure_from_the_learned_potential": {"cubic_cell_side_angstrom": 10.793, "positions_angstrom": {"Hf": [[3.997, 5.013, 7.141], [6.516, 10.051, 0.138], [2.384, 7.725, 7.621]], "O": [[2.188, 1.683, 5.961], [3.606, 3.978, 10.76], [6.624, 8.531, 1.796], [7.437, 6.527, 8.365], [5.272, 4.243, 5.763], [9.991, 7.658, 0.092], [8.497, 0.314, 3.479], [2.827, 1.224, 9.018], [0.794, 6.622, 3.751], [4.571, 6.962, 7.024], [8.108, 3.913, 7.406], [10.164, 3.269, 1.369], [6.226, 8.896, 7.417], [7.783, 2.916, 2.126], [4.906, 1.59, 3.174], [3.912, 8.664, 8.711], [2.34, 5.976, 6.384], [2.17, 0.466, 3.7], [7.761, 6.077, 3.13], [8.1, 5.688, 0.087], [10.705, 0.979, 7.82], [6.223, 3.22, 10.425], [2.885, 6.183, 8.88], [5.059, 7.114, 0.056], [0.7, 9.029, 1.978], [8.978, 8.491, 6.779], [7.775, 0.745, 10.363], [4.724, 6.904, 3.899], [1.925, 9.89, 7.322], [9.902, 5.766, 1.895], [5.384, 5.073, 8.658], [5.424, 2.251, 7.686], [7.802, 1.033, 7.483], [8.973, 9.775, 1.21], [10.671, 0.913, 2.268], [5.339, 4.508, 2.449], [4.536, 10.32, 5.995], [9.885, 5.669, 8.755], [0.289, 3.68, 6.994], [4.374, 1.558, 0.564], [7.603, 3.831, 4.572], [9.241, 8.199, 3.317], [6.69, 6.698, 5.547], [2.924, 8.281, 5.436], [0.383, 7.817, 7.784], [4.53, 9.685, 3.287], [1.954, 0.239, 0.636], [3.0, 3.64, 8.246], [6.474, 1.127, 5.381], [10.635, 3.361, 4.069], [10.298, 0.972, 10.611], [2.759, 4.343, 4.363], [5.353, 0.054, 9.341], [0.928, 3.354, 9.869], [1.601, 8.948, 9.899], [9.668, 9.709, 9.067], [6.667, 0.554, 1.729], [1.162, 5.636, 0.274], [2.814, 7.011, 2.187], [4.35, 9.68, 0.737], [7.339, 8.465, 9.984], [8.91, 3.312, 9.758], [0.286, 9.969, 5.188], [2.312, 2.498, 2.221], [9.492, 5.831, 5.626], [6.904, 9.106, 4.724]], "Ti": [[9.744, 4.835, 7.086], [2.339, 4.768, 9.887]], "Zr": [[6.786, 2.88, 6.213], [3.549, 0.449, 2.178], [0.043, 9.753, 0.102], [9.043, 7.683, 8.865], [6.412, 0.013, 3.722], [5.58, 7.363, 8.884], [0.83, 7.022, 1.814], [7.296, 4.631, 9.322], [8.419, 7.514, 5.1], [1.713, 2.707, 4.14], [2.586, 10.341, 5.433], [8.744, 1.174, 1.481], [9.039, 1.446, 8.978], [9.126, 4.225, 3.129], [2.598, 6.35, 4.349], [1.496, 2.233, 7.748], [5.739, 2.786, 1.648], [1.019, 2.09, 0.784], [10.057, 4.81, 10.769], [4.493, 2.52, 9.507], [3.194, 10.172, 9.83], [4.631, 7.87, 1.822], [8.35, 7.502, 1.504], [5.217, 8.278, 5.551], [10.654, 9.712, 7.207], [6.124, 5.279, 4.091], [6.0, 0.079, 7.374], [10.244, 10.029, 3.339]]}}, "structure_relaxed_by_dft": {"cubic_cell_side_angstrom": 10.784, "positions_angstrom": {"Hf": [[3.993, 5.009, 7.133], [6.512, 10.055, 0.138], [2.374, 7.725, 7.642]], "O": [[2.203, 1.676, 5.96], [3.583, 3.943, 10.763], [6.62, 8.572, 1.816], [7.429, 6.511, 8.356], [5.28, 4.245, 5.765], [9.992, 7.642, 0.083], [8.498, 0.322, 3.456], [2.807, 1.232, 9.029], [0.778, 6.606, 3.764], [4.564, 6.954, 7.031], [8.126, 3.877, 7.408], [10.157, 3.263, 1.365], [6.233, 8.882, 7.432], [7.774, 2.925, 2.132], [4.903, 1.588, 3.172], [3.914, 8.655, 8.719], [2.336, 5.978, 6.4], [2.147, 0.448, 3.692], [7.746, 6.108, 3.138], [8.086, 5.685, 0.093], [10.69, 0.985, 7.783], [6.215, 3.216, 10.421], [2.896, 6.172, 8.883], [5.067, 7.12, 0.078], [0.701, 9.027, 1.969], [8.964, 8.471, 6.768], [7.773, 0.743, 10.331], [4.721, 6.899, 3.912], [1.917, 9.869, 7.324], [9.887, 5.763, 1.892], [5.374, 5.057, 8.656], [5.42, 2.242, 7.669], [7.803, 1.024, 7.452], [8.962, 9.773, 1.183], [10.673, 0.904, 2.224], [5.332, 4.516, 2.448], [4.527, 10.3, 6.008], [9.852, 5.65, 8.745], [0.312, 3.694, 6.98], [4.368, 1.548, 0.561], [7.602, 3.828, 4.572], [9.248, 8.209, 3.294], [6.689, 6.688, 5.561], [2.925, 8.27, 5.441], [0.368, 7.795, 7.773], [4.519, 9.677, 3.297], [1.95, 0.23, 0.634], [3.007, 3.634, 8.243], [6.465, 1.105, 5.365], [10.644, 3.353, 4.064], [10.302, 0.982, 10.565], [2.769, 4.347, 4.386], [5.342, 0.069, 9.337], [0.913, 3.367, 9.846], [1.592, 8.938, 9.861], [9.655, 9.708, 9.05], [6.662, 0.577, 1.707], [1.168, 5.623, 0.293], [2.801, 7.035, 2.2], [4.343, 9.674, 0.742], [7.34, 8.452, 10.0], [8.897, 3.303, 9.776], [0.288, 9.961, 5.182], [2.311, 2.487, 2.222], [9.462, 5.793, 5.589], [6.903, 9.09, 4.719]], "Ti": [[9.739, 4.828, 7.068], [2.336, 4.764, 9.889]], "Zr": [[6.789, 2.864, 6.197], [3.537, 0.449, 2.173], [0.047, 9.749, 0.097], [9.034, 7.679, 8.85], [6.419, 0.001, 3.701], [5.575, 7.344, 8.89], [0.815, 7.02, 1.825], [7.297, 4.624, 9.32], [8.411, 7.503, 5.072], [1.73, 2.703, 4.15], [2.582, 10.327, 5.429], [8.739, 1.196, 1.452], [9.033, 1.456, 8.949], [9.131, 4.227, 3.14], [2.591, 6.36, 4.363], [1.494, 2.234, 7.748], [5.729, 2.79, 1.645], [1.024, 2.093, 0.766], [10.045, 4.816, 10.759], [4.494, 2.51, 9.49], [3.194, 10.168, 9.828], [4.629, 7.87, 1.847], [8.33, 7.521, 1.491], [5.215, 8.263, 5.566], [10.633, 9.702, 7.193], [6.118, 5.279, 4.097], [6.0, 0.071, 7.363], [10.252, 10.044, 3.33]]}}, "run_times": ["melt and quench on the learned potential PET-MAD-S 1.6 (with VASP's single points, to correct its pressure), 6 runs (99 to 102 atoms): 4,403 to 8,741 s each on 4 vCPUs (AMD EPYC, Intel Xeon).", "r²SCAN+rVV10 relaxation in VASP, 6 runs (99 to 102 atoms): 302 to 1,382 s each on 16 vCPUs (AMD EPYC).", "r²SCAN response to a field in VASP, 4 runs (99 to 102 atoms): 1,011 to 1,530 s each on 16 vCPUs (AMD EPYC, Intel Xeon).", "r²SCAN+rVV10 force constants in VASP, 4 runs (99 to 102 atoms): 787 to 1,188 s each on 16 vCPUs (AMD EPYC, Intel Xeon).", "r²SCAN+rVV10 elastic constants in VASP, 6 runs (99 to 102 atoms): 962 to 1,550 s each on 16 vCPUs (AMD EPYC, Intel Xeon).", "HSE06 levels in VASP, 4 runs (99 to 102 atoms): 221 to 386 s each on 16 vCPUs (AMD EPYC, Intel Xeon).", "r²SCAN optical spectrum in VASP, 4 runs (99 to 102 atoms): 614 to 1,174 s each on 16 vCPUs (AMD EPYC)."]}